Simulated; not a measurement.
{"formula": "CoNi5Cu2", "space_group": "I4/mmm", "property": "plasma frequency and Fermi velocity", "method": {"name": "r²SCAN", "program": "The DFT code and BoltzTraP2 26.3.1", "known_error": "In our tests on 28 metals, its plasma frequencies missed the measured ones by 13% in the median and were mostly too high, most of all in the magnets Fe and FeSn, at 1.7 and 2.6 times the measured."}, "notes": ["BoltzTraP2 interpolated the bands from 1900 irreducible k-points. The sums over the Fermi surface are at 300 K, without spin–orbit coupling. The plasma frequency is Drude's, unscreened. All electrons are taken to have one mean free path λ, which isn't calculated. Correlations that make electrons heavier are left out.", "These are the figures of the magnetic order that is given, and can change much with that order.", "The remaining notes are on the crystal's structure and ground state.", "r²SCAN puts the magnetic metals Cr, Fe and Co too low in energy beside many of their compounds, so one that has been made can seem unstable, most of all where that element is among its competing phases.", "r²SCAN can give a metal moments that are too large, or that the real one lacks, and can choose the wrong order."], "caution": "The crystal's structure or ground state is in some doubt; see the notes after the results.", "values": {"plasma_frequency_eV": 4.25, "rms_fermi_velocity_1e5_m_per_s": 3.5, "resistivity_times_mean_free_path_1e-16_ohm_m2": 11.0, "lowest_plasma_frequency_eV": 4.0, "highest_plasma_frequency_eV": 4.37, "resistivity_times_mean_free_path_along_best_axis_1e-16_ohm_m2": 10.4, "resistivity_times_mean_free_path_along_worst_axis_1e-16_ohm_m2": 12.3}, "structure": {"cell": {"a": 3.539, "c": 13.783}, "sites": [["Co", "2a", 0, 0, 0], ["Ni", "2b", 0, 0, 0.5], ["Ni", "8g", 0, 0.5, 0.1206], ["Cu", "4e", 0, 0, 0.2502]], "relaxed_in": "r²SCAN", "starting_structure": "a calculated one from the Alexandria database"}, "ground_state": {"method": "r²SCAN", "program": "dft", "energy_above_hull_meV_per_atom": 35, "magnetic_order": "antiferromagnetic", "kind_of_order_is_decided_in_this_method": false}, "notes_on_the_results": {"notes": ["The plasma frequency is 4.37 eV in the ab plane and 4.00 along c, with a root mean square of 4.25. On their own k-mesh, these sums have 0.61 states per eV and atom at the Fermi level.", "The resistivity times λ is 10.4 × 10⁻¹⁶ Ω m² in the ab plane and 12.3 along c, with a harmonic mean of 11.0.", "The remaining notes are on the crystal's structure and ground state.", "The magnetic order is undecided, since the lowest states are too close to rank with confidence."]}, "run_times": {"this_property": ["r²SCAN single point with band energies, 24 runs (16 atoms, 512 k-points, spin-polarised): from 26 s (bands at 60 k-points) to 60 s (bands at 160 k-points) on 16 vCPUs (AMD EPYC), summing to 19 min.", "BoltzTraP2, band interpolation and Boltzmann transport, 5 runs (16 atoms, 32 bands): from 7 s (60 irreducible k-points) to 48 s (1,900 irreducible k-points) on 4 vCPUs (AMD EPYC), summing to 91 s.", "Together these used 5.2 vCPU-hours."]}}